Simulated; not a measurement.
{"formula": "La8RuAg2", "space_group": "C2/m", "property": "relaxed structure and formation energy", "method": {"name": "r²SCAN", "program": "dft", "known_error": "On alloys and other crystals with few anions or none in our tests, it missed measured formation enthalpies by 0.05 eV per atom and volumes by 1.5% on average. Its competing phases and elements may have used any of our builds. Put on one zero, their energies agreed within 0.13 meV per atom in nine of ten, but about one magnetic run in fifty ended in another state."}, "notes": ["The hull is built from a list of measured and predicted phases of these elements, in the same method. Most of those were relaxed by a learned potential and then loosely by DFT, which in a few left the potential's cell as it was.", "In our tests the cohesive energies of 22 transition metals missed by 0.4 eV per atom on average, and a compound carries its elements' errors in proportion.", "The states at the Fermi level are averaged over about 0.1 eV.", "A label such as La1 counts that element's sites, in the structure's order.", "The formation energy is relative to double hcp La, hcp Ru and fcc Ag.", "Our list of phases has no other structure of this formula, so none was compared."], "caution": "Some of these results are doubtful; see the notes after them.", "values": {"formation_energy_eV_per_atom": -0.165, "energy_above_hull_meV_per_atom": 45, "cohesive_energy_eV_per_atom": 4.12, "band_gap_eV": 0.0, "states_at_fermi_level_per_eV_per_atom": 1.07, "unenhanced_sommerfeld_coefficient_mJ_per_K2_per_mol_of_atoms": 2.53, "density_g_per_cm3": 6.84, "volume_Å3_per_atom": 31.54, "magnetic_order": "none", "kind_of_order_is_decided_in_this_method": false, "dimensions_of_bonding": 3, "is_polar": false, "nearest_neighbours_Å": {"La–Ru": 2.67, "La–Ag": 3.13, "La–La": 3.35}, "neighbours": {"La1": "10 La at 3.35 to 3.95 Å, 2 Ag at 3.63 Å and 1 Ru at 3.85 Å", "La2": "1 Ru at 2.67 Å, 3 Ag (2 at 3.23 and 1 at 3.70 Å) and 7 La at 3.67 to 3.95 Å", "La3": "3 Ag (1 at 3.13 and 2 at 3.21 Å) and 8 La at 3.62 to 3.90 Å", "La4": "2 Ru at 3.02 Å, 1 Ag at 3.29 Å and 7 La at 3.36 to 3.88 Å", "Ru": "8 La (2 at 2.67, 4 at 3.02 and 2 at 3.85 Å, the nearest two 180° apart)", "Ag": "9 La at 3.13 to 3.70 Å"}, "lowest_mixture_of_other_formulas": [{"formula": "La2Ag", "space_group": "Pnma", "share_of_atoms": 0.545, "formation_energy_eV_per_atom": -0.181, "structure_is_by_analogy": true}, {"formula": "La4Ru", "space_group": "I4_1/amd", "share_of_atoms": 0.455, "formation_energy_eV_per_atom": -0.244, "structure_is_from": "Alexandria"}], "energy_above_that_mixture_meV_per_atom": 45}, "structure": {"cell": {"a": 18.663, "b": 5.025, "c": 7.402, "beta": 91.87}, "sites": [["La", "4i", 0.0889, 0, 0.4764], ["La", "4i", 0.143, 0, -0.0028], ["La", "4i", 0.2858, 0, 0.6684], ["La", "4i", 0.4913, 0, 0.2255], ["Ru", "2a", 0, 0, 0], ["Ag", "4i", 0.316, 0, 0.2545]], "relaxed_in": "r²SCAN", "before_relaxation": {"source": "a calculated one from the Alexandria database", "space_group": "C2/m", "cell": {"a": 18.591, "b": 5.059, "c": 7.369, "beta": 92.66}, "sites": [["La", "4i", 0.0899, 0, 0.4826], ["La", "4i", 0.1441, 0, 0.0001], ["La", "4i", 0.2869, 0, 0.6662], ["La", "4i", 0.495, 0, 0.2281], ["Ru", "2a", 0, 0, 0], ["Ag", "4i", 0.3169, 0, 0.2506]]}}, "notes_on_the_results": {"notes": ["DFT reaches this structure both by itself and after a learned potential has taken the relaxation's first steps. No distortion of lower symmetry was looked for, except any that an order of spins or orbitals brings, so the crystal may be unstable against one.", "The magnetic order is undecided, since the lowest states are too close to rank with confidence. One of them has a net moment of 0.4 μB per formula unit, and the values are for another.", "No state is clearly lower than this one, of those found from 11 collinear starts. With the full k-points, and relaxed only where that promised a gain, this state lies 0.2 meV per magnetic atom above parallel spins. That is so slight that the simpler state is shown by convention. The atoms that count as magnetic here are half of the La."]}, "run_times": {"relaxation_and_ground_state": ["The learned potential PET-MAD, first guess at the structure, which DFT may not use (11 atoms): 18 s on 4 vCPUs (AMD EPYC).", "r²SCAN single point, 5 runs (11 atoms): from 18 s (98 k-points, light settings) to 72 s (36 k-points, spin-polarised) on 4 vCPUs (AMD EPYC), summing to 3.5 min.", "r²SCAN single point, 20 runs: from 19 s (11 atoms, 135 k-points, spin-polarised, light settings) to 1.9 min (11 atoms, 288 k-points, spin-polarised) on 16 vCPUs, summing to 16 min.", "r²SCAN relaxation, 4 runs (11 atoms): from 12 s (120 k-points, 2 steps) to 3.2 min (120 k-points, spin-polarised, 11 steps) on 16 vCPUs, summing to 7.3 min.", "r²SCAN single point with band energies (11 atoms, 162 k-points, bands at 225 k-points): 28 s on 16 vCPUs (AMD EPYC).", "Together these used 6.6 vCPU-hours."]}}